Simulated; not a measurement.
{"film": "amorphous In–Ga–Zn oxide (In:Ga:Zn = 5:1:3)", "defect": "one H in an oxygen vacancy", "series": "Single H atoms in oxygen vacancies in amorphous In–Ga–Zn oxide (In:Ga:Zn = 5:1:3), from site to site", "method": "Plane-wave PAW DFT in our DFT code, at the one k-point (¼, ¼, ¼) and at the film's own fixed lattice. r²SCAN found the structures, with the middle of a smooth cutoff at 330 eV in the searches and then at 540 eV. HSE06, DD-PBE0 and HISS are single points at those structures, at 510 eV. DD-PBE0 has 1/ε∞ = 0.255 of exact exchange, by the film's calculated ε∞, and HISS is a double range-separated hybrid. An even number of electrons was relaxed without spin, and then tested for a lower magnetic state in r²SCAN, but in the hybrids only at saddles with a narrow gap. \"HSE06, relaxed\" is no single point, but has each structure converged again in HSE06. At each charge DFT relaxed starting structures about the site, and for a full shell that stayed there a learned potential proposed more. The lowest form at the site was taken, which needn't be the lowest in the cell. Where hops were searched, it then settled, step by step, into any lower minimum that it reaches with its electrons kept, either over less than 0.2 eV or, if that minimum is no hop away, by a way no higher than its lowest hop. Values are for the settled form unless they say otherwise. Only forms with the H on metal were searched, and a hydroxyl beside trapped electrons may lie lower. Further electrons count as the defect's if a metal within 4.2 Å of the H has a good share of them, so their trap may be a new bond beside it. Some starts at −1 moved metals or an O by 1 to 3 Å to make room for one, and how fast such a form arises is unknown. The learned potential followed up only the first round of those starts, and only where that gave a new or lower form. A formation energy has the Fermi level at the conduction edge, counts O from ½O₂ and H from ½H₂ at rest, and has Kumagai and Oba's correction for a charge's images. A level (q/q′) is the Fermi level at which those charges tie. Levels are counted from the same method's conduction edge in the perfect cell, with its atoms at rest, so a negative one is in the gap and a positive one in the band. That edge is at Γ, from a 2×2×2 mesh. Electrons that spread over more than a quarter of the atoms are the band's, and give no value. Atoms' shares and charges, lengths and harmonic wavenumbers are r²SCAN's. A free energy adds the ideal gas and three modes for each atom that comes or goes, and no other change in the film's vibrations or edges. To see whether the glass itself had relaxed, each full shell's form was undone, with any missing O put back in the best of up to 25 holes. A form one hop away wasn't, and may include such a gain. It's the end of one of the lowest few hops, and others may end lower. In, Ga and Zn count as bonded to O within 2.65, 2.35 and 2.5 Å, and to H within 2.45, 2.2 and 2.25. A bond to O is broken or made if it passes that by 0.15 Å on both sides. Coordinates are in Å from the O, the vacant site, the H or the middle of two H.", "film's_making": "The film is modelled by 6 cubic, periodic and stoichiometric cells of 168 atoms, with no surface and no hydrogen of their own. A learned potential cooled each from a melt, at 10 K/ps from 1,900 to 700 K, at no pressure. 2 more of this film's cells were dropped for beginning to crystallise. r²SCAN relaxed the cells to zero pressure, though a cube keeps a shear stress of about 1 GPa, and aged them: it put a vacancy (neutral, and +2) or a proton at each O, or a hydride beside each metal atom, relaxed, undid that and relaxed again, and kept any form that was over 0.04 eV lower with no O–O or metal–metal bond. A wider search can still find lower ones. A sputtered or ALD film isn't made so, and its structure may differ.", "known_errors": "At 34 sites r²SCAN's search was repeated with twice the effort and another seed. Of their 60 forms, 49 kept their energy within 0.05 eV. Seven came out lower, by up to 0.4 eV (about 30% of r²SCAN's gap), and four higher, by up to 0.75. Forms in five compositions were relaxed again in cells eight times as large, in r²SCAN at the lower cutoff and with no new search. Some bare vacancies then gave their electrons to the band, and fell by 0.4 to 1.5 eV (30% of r²SCAN's gap or more), so the small cell can hold forms that a film wouldn't. They were all three neutral ones whose filled level lay within 0.3 eV of the conduction edge, three of 13 from there to 0.7, and seven of nine at +1 within 0.6, but none of 13 deeper forms. With electrons kept at the defect, 39 levels moved by 0.05 eV (root mean square; 4% of that gap), and 81 formation energies by 0.06, but 20 others, in which more than five atoms move over 0.5 Å, by 0.18 (15%). At the same structures, 16 r²SCAN levels differed in VASP by 0.04 eV, and 40 formation energies by 0.07 (root mean squares; 3 and 5% of the gap). From each method's conduction edge, 29 levels lay on average 0.57 eV higher in r²SCAN than in the RPA with G₀W₀'s edge, and 0.40 higher in HSE06 (19 and 14% of G₀W₀'s gap). DD-PBE0's and HISS's differed from the RPA's by 2 and 5% of it (root mean squares), though their gaps are 17% wider. Those tests were made before starts that rearrange the film were added at −1. With about twice the starts, that form's energy then stayed within 0.05 eV at 11 of 16 sites, fell at two, by up to 0.7 eV (about half of r²SCAN's gap), and rose at three, by up to 0.5. In cells eight times as large, 20 forms with two electrons trapped beside one H were relaxed again too. Five of the nine whose filled level lay over r²SCAN's conduction edge or within 0.3 eV of it gave them to the band, but none of 11 deeper ones. With their electrons kept, their levels moved by 0.05 eV (root mean square; 3% of r²SCAN's gap). ", "lab_check": "We found no measured thermodynamic level or formation energy of this defect in an amorphous film, so those and their trends with composition are unchecked. In crystalline ZnO, r²SCAN makes H on an O site a shallow donor, as is observed. Five of hydrogen's harmonic wavenumbers in crystalline ZnO and In₂O₃ were 5.3% from measured ones in r²SCAN (root mean square, with the stretches' anharmonicity taken out), which just misses our bar of 5%. This defect's two were 8% low and 5% high. HSE06's gap of amorphous InGaZnO₄ is 21% under measured ones, and DD-PBE0's and HISS's are 8 to 9% over.", "cell": {"atoms": "In40 Ga8 Zn24 O96", "side_Å": 12.97, "film's_density_g/cm³": 6.31}, "site": "cell 5, site 82 (In4), an O that was chosen at random, apart from its cell's others", "that_O_in_the_perfect_film": {"its_metals_(and_how_many_O_each_has)": "In at 2.11 Å (6 O), In at 2.16 Å (6 O), In at 2.17 Å (6 O), In at 2.21 Å (5 O)", "Bader_charge_e": -1.28, "electron's_potential_energy_over_the_mean_at_O_eV": -0.35, "atoms_within_3.5_Å_xyz": "O 0.00 0.00 0.00; In 1.45 1.38 -0.69; In 0.03 -1.96 -0.91; In 0.20 -0.68 2.05; In -1.59 1.45 0.50; O -0.46 1.49 2.32; O -0.55 2.56 -0.98; O 0.17 -2.57 1.10; O 2.38 -0.37 2.01; O 1.19 0.75 -2.81; O -2.96 0.52 -0.94; O -1.98 -1.24 2.15; O -2.04 -2.40 -0.46; O 2.15 -1.97 -1.61; O 1.89 2.75 0.94; O 3.42 0.60 -0.45"}, "cell's_gap_eV": {"r²SCAN": 0.99, "HSE06": 2.06, "DD-PBE0": 2.79, "HISS": 2.96, "HSE06, relaxed": 2.12}, "calculated_static_permittivity_in_the_correction": 14.3, "charges": [{"charge": "+1", "starting_structures": "28", "hydrogen_is": "H on metal", "hydrogen": [{"nearest_O_Å": 2.687, "its_metals": "In at 1.95 Å (5 O), In at 2.05 Å (5 O), In at 2.19 Å (5 O)", "Bader_charge_e": -0.48}], "from_the_chosen_site_Å": 0.24, "film's_change": {"furthest_move": "In by 1.64 Å", "move_over_0.5_Å": "1 In", "bonds_broken": "2 In–O and 1 Zn–O", "bonds_made": "2 In–O"}, "atoms_within_3.5_Å_xyz": "H 0.00 0.00 0.00; In 1.16 1.47 -0.55; In -0.19 -0.47 1.99; In -0.17 -1.98 -0.92; O -0.07 -2.44 1.13; O 2.05 -0.29 1.99; O -0.75 2.68 -0.73; O 0.86 0.81 -2.67; O -0.68 1.75 2.32; O 1.91 -1.93 -1.58; O -2.24 -2.22 -0.45; O 3.12 0.69 -0.39; O -2.23 -1.23 2.18", "H's_wavenumbers_cm⁻¹": [1210, 844, 702], "formation_energy_eV": {"r²SCAN": 2.98, "HSE06": 3.01, "DD-PBE0": 3.35, "HISS": 3.72, "HSE06, relaxed": 3.1}, "of_which_the_images'_correction_in_r²SCAN_eV": 0.08, "a_lower_form_one_hop_away": {"hop": "from H on metal to a hydroxyl", "barrier_in_r²SCAN_eV": 1.14, "formation_energy_eV": {"r²SCAN": 2.25, "HSE06": 2.16, "DD-PBE0": 2.51, "HISS": 2.99, "HSE06, relaxed": 2.26}}, "to_add_for_a_free_energy_eV": {"for its O, against 0.2 bar of O₂": {"100 °C": -0.4}, "for its H, against 0.05 bar of H₂": {"100 °C": 0.29, "250 °C": 0.41}, "note": "Those two gases can't be in equilibrium together. In H₂, water sets a far lower potential for O, which wasn't calculated."}}, {"charge": "0", "starting_structures": "2, of which 2 gave electrons to the conduction band", "no_form": "r²SCAN found none here, and the hybrids weren't tried."}, {"charge": "−1", "starting_structures": "56, of which 49 gave electrons to the conduction band, 3 went to another place or bonding and 3 trapped their charge elsewhere in the film", "hydrogen_is": "H on metal", "hydrogen": [{"nearest_O_Å": 2.432, "its_metals": "In at 1.85 Å (4 O), In at 2.03 Å (5 O)", "Bader_charge_e": -0.44}], "trapped_electrons": {"of_the_highest_filled_level": "In with 5 O has 16% (and gains 0.55 e), In with 4 O has 16% (and gains 0.56 e)", "closest_of_those_metals": "In–In at 2.92 Å, against 3.63 in the perfect film"}, "from_the_chosen_site_Å": 1.6, "film's_change": {"furthest_move": "In by 0.88 Å", "move_over_0.5_Å": "1 In", "bonds_broken": "2 In–O", "bonds_made": "2 In–O"}, "atoms_within_3.5_Å_xyz": "H 0.00 0.00 0.00; In -0.08 1.84 0.12; In 1.30 -1.00 1.20; O 1.12 1.19 1.80; O -0.73 -1.85 1.42; O -1.69 0.29 -1.96; O 0.89 2.10 -1.76; In 1.48 -1.92 -1.73; O -0.62 -2.58 -1.37; O -2.12 2.11 0.12; Ga -2.02 -1.51 -1.77; In 2.73 0.72 -1.48; O 1.50 -2.89 0.20; Zn -2.60 1.38 1.86", "H's_wavenumbers_cm⁻¹": [1385, 1003, 551], "trapped_electrons'_Kohn–Sham_level_eV": {"r²SCAN": 0.11, "HSE06": -0.41, "DD-PBE0": -1.09, "HISS": -0.89, "HSE06, relaxed": -0.54}, "formation_energy_eV": {"r²SCAN": 5.65, "HSE06": 5.31, "DD-PBE0": 5.01, "HISS": 5.49, "HSE06, relaxed": 5.28}, "of_which_the_images'_correction_in_r²SCAN_eV": 0.08, "to_add_for_a_free_energy_eV": {"for its O, against 0.2 bar of O₂": {"100 °C": -0.4}, "for its H, against 0.05 bar of H₂": {"100 °C": 0.3}, "note": "Those two gases can't be in equilibrium together. In H₂, water sets a far lower potential for O, which wasn't calculated."}}], "level_(+1/−1)_from_the_conduction_edge_eV": {"r²SCAN": 1.34, "HSE06": 1.15, "DD-PBE0": 0.83, "HISS": 0.89, "HSE06, relaxed": 1.09}, "that_level_with_the_lower_forms_one_hop_away_eV": {"r²SCAN": 1.7, "HSE06": 1.57, "DD-PBE0": 1.25, "HISS": 1.25, "HSE06, relaxed": 1.51}, "stable_charge_at_the_conduction_edge,_before_any_hop": {"r²SCAN": "+1", "HSE06": "+1", "DD-PBE0": "+1", "HISS": "+1", "HSE06, relaxed": "+1"}, "those_methods_agree_on_it": true, "formation_energy_of_this_site's_vacancy_with_no_H,_before_any_settling_elsewhere,_by_charge_eV": {"+2": {"r²SCAN": 3.61, "HSE06": 3.83, "DD-PBE0": 4.5, "HISS": 5.05}, "0": {"r²SCAN": 3.55, "HSE06": 3.4, "DD-PBE0": 3.43, "HISS": 3.97, "HSE06, relaxed": 3.43}}, "energy_of_filling_it_from_H₂,_for_each_H,_with_electrons_at_the_conduction_edge_eV": {"from charge 0 to +1": {"r²SCAN": -0.57, "HSE06": -0.38, "DD-PBE0": -0.08, "HISS": -0.25, "HSE06, relaxed": -0.34}, "from charge +2 to +1": {"r²SCAN": -0.64, "HSE06": -0.81, "DD-PBE0": -1.15, "HISS": -1.33}}, "repeats": [{"method": "r²SCAN in VASP 6.6.1, with its usual PAW potentials (In_d, Ga_d, Zn, O and H), at 600 eV and at the same k-point and structures. Where a filled level lies within 0.5 eV of the conduction edge, the lower of a singlet and a triplet is taken. A charged cell's PBEsol start warns of BRMIX, as it begins from neutral atoms. The gases, the alignment, the gap and the edge are VASP's own, the last two from a run at Γ alone.", "cell's_gap_eV": 0.96, "formation_energy_by_charge_eV": {"+1": 3.02, "−1": 5.64}, "level_(+1/−1)_from_the_conduction_edge_eV": 1.31}], "notes": ["At charge −1, in r²SCAN, the highest filled level lies over the conduction edge or within 0.3 eV of it, so in a larger cell the band may take its electrons.", "At charge −1, a start whose charge was trapped further off, and so doesn't count as this defect's, lay 0.3 eV lower in the search.", "At charge −1, a start in which the vacancy or its H went to another place or bonding lay 0.9 eV lower in the search."], "note_on_the_runs": "A run of rough relaxations has up to four, with the time of all and the steps of the longest.", "run_times": ["rough r²SCAN relaxations of a search, in our DFT code, 19 runs (168 atoms): 63 to 633 s each on 8 vCPUs (AMD EPYC).", "relaxations with a learned potential, and not DFT (168 atoms): 5 s on one shared H100.", "rough r²SCAN relaxations of a search, in our DFT code, 15 runs (168 atoms): 111 to 1,165 s each on 4 vCPUs (AMD EPYC, Intel Xeon).", "r²SCAN relaxation and single point, in our DFT code, 3 runs (168 atoms): 223 to 279 s each on 8 vCPUs (AMD EPYC).", "single points in HSE06, DD-PBE0, HISS, with the search for lower states, in our DFT code, 2 runs (168 atoms): 43 to 54 s each on one H200.", "HSE06 relaxation and single point, in our DFT code, 2 runs (168 atoms): 24 to 35 s each on one H200.", "r²SCAN force constants by finite differences, in our DFT code, 3 runs (168 atoms): 211 to 250 s each on 8 vCPUs (AMD EPYC).", "single points in HSE06, DD-PBE0, HISS, with the search for lower states, in our DFT code (168 atoms): 54 s on one H100.", "HSE06 relaxation and single point, in our DFT code (168 atoms): 30 s on one H100.", "the molecule O₂ in each method, in our DFT code (2 atoms): 43 s on one H200.", "the molecule H₂ in each method, in our DFT code (2 atoms): 44 s on one H200.", "single points in r²SCAN, HSE06, DD-PBE0, HISS, with the search for lower states, in our DFT code (168 atoms): 136 s on one H200.", "single points in HSE06, with the search for lower states, in our DFT code (168 atoms): 36 s on one H200."]}